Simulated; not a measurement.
{"formula": "IrF5", "space_group": "C2/c", "property": "surface energy and band edges", "of": {"face": "(1 0 0)", "termination": "F, with F at 0.85 Å and IrF at 1.69 Å beneath it as cut"}, "method": {"name": "r²SCAN+rVV10 on a slab, with HSE06 for the band edges that are marked so", "program": "dft", "known_error": "Magnets with a gap are untested, and on ten faces of other crystals ionisation energies were on average 0.8 eV too low in r²SCAN and 0.4 eV off in HSE06, and up to 1.7 and 1.1 too low."}, "notes": ["The slab was started in the crystal's magnetic order, and no other was tried at the face.", "Layers, chains or molecules can stay where the learned potential left them, with forces under the limit, so the outer atoms' moves are unsure.", "The moments are sizes, for each element's outermost atoms, however deep those lie. Each is within a sphere whose radius is about 0.4 of its atom's shortest bond, so a change in that bond at the face changes the value by that alone.", "The cut breaks no bond between nearest neighbours.", "The slab's atoms weren't shaken in DFT, so any distortion that orders the orbitals at the face may have been missed. In our tests with a U on six faces whose ions have a choice of orbitals, shaking lowered two surface energies, by 12 and 23%.", "The slab is bare and stoichiometric. A learned potential (PET-OMat) chose its cut and starting positions, from which r²SCAN+rVV10 relaxed it, with its middle held. A reconstruction may have been missed.", "The values leave out spin–orbit coupling.", "The remaining notes are on the crystal's structure and ground state.", "Without a U, the gap in r²SCAN+rVV10 of a compound with moments on an open d shell can be several times too narrow.", "The magnetic orders were compared without spin–orbit coupling, which is strong on Ir, and can change which is lowest.", "r²SCAN+rVV10 can choose the wrong magnetic order, or give one to a crystal that really has none."], "caution": "The crystal's structure or ground state is in some doubt; see the notes after the results.", "structure": {"cell": {"a": 9.515, "b": 4.793, "c": 7.165, "beta": 112.44}, "sites": [["Ir", "4a", 0, 0, 0], ["F", "4e", 0, 0.1725, 0.25], ["F", "8f", 0.0955, 0.3181, 0.9514], ["F", "8f", 0.1923, 0.1423, 0.6393]], "relaxed_in": "r²SCAN+rVV10", "starting_structure": "a calculated one from the Alexandria database", "slab": {"atoms": 72, "thickness_A": 26.4, "surface_cell": {"a": 4.79, "b": 7.16, "gamma": 90.0}}}, "values": {"surface_energy_J_per_m2": 0.15, "ionisation_energy_eV": 8.67, "electron_affinity_eV": 8.25, "ionisation_energy_hse06_eV": 9.85, "electron_affinity_hse06_eV": 8.03, "gap_at_face_eV": 0.43, "tensile_surface_stress_averaged_over_directions_N_per_m": 0.0, "outer_atoms_move_out_from_slab_middle_A": {"F": 0.0}, "moment_within_spheres_of_topmost_atoms_μB": {"Ir": 0.83}, "their_moment_within_spheres_in_the_crystal_μB": {"Ir": 0.83}}, "ground_state": {"method": "r²SCAN+rVV10", "program": "dft", "energy_above_hull_meV_per_atom": 36, "magnetic_order": "antiferromagnetic"}, "notes_on_the_results": {"notes": ["The remaining notes are on the crystal's structure and ground state.", "By the formula's charges, its Ir has four 5d electrons, and in an octahedron spin–orbit coupling usually leaves such an ion with no moment (J = 0). So the real crystal may well have no moments on Ir, and no order of them. In our tests K₂OsBr₆ and Ba₂YIrO₆ kept their moments even with the coupling, though both are really non-magnetic (Warzanowski et al., doi:10.1103/PhysRevB.108.125120, 2023; and Hammerath et al., arXiv:1707.06027, 2017)."]}, "run_times": {"this_property": ["The learned potential PET-OMat, first guess at the structure, which DFT may not use (24 atoms): 8 s on 4 vCPUs (AMD EPYC).", "The learned potential PET-OMat, screening and relaxations of candidate slabs, 5 runs: from 9 s (at most 96 atoms) to 11 min (at most 96 atoms, 12 faces) on 16 vCPUs, summing to 28 min.", "r²SCAN+rVV10 relaxation in a fixed cell, 5 runs (spin-polarised, cell with vacuum): from 2.0 min (48 atoms, 20 k-points, 4 steps) to 8.1 min (168 atoms, 4 k-points, 4 steps) on 16 vCPUs (Intel Xeon), summing to 19 min.", "r²SCAN+rVV10 relaxation in a fixed cell (264 atoms, 4 k-points, spin-polarised, cell with vacuum, 4 steps): 7.9 min on 32 vCPUs (Intel Xeon).", "r²SCAN+rVV10 single point, 11 runs (spin-polarised): from 16 s (24 atoms, 96 k-points) to 25 min (264 atoms, 8 k-points, cell with vacuum) on 16 vCPUs (Intel Xeon), summing to 47 min.", "r²SCAN+rVV10 single point with band energies, 5 runs (spin-polarised): from 14 s (24 atoms, 45 k-points, bands at 1 k-point) to 25 min (264 atoms, 8 k-points, bands at 11 k-points, cell with vacuum) on 16 vCPUs (Intel Xeon), summing to 35 min.", "HSE06 single point with band energies (24 atoms, 45 k-points, bands at 3 k-points, spin-polarised): 97 s on 16 vCPUs (Intel Xeon).", "HSE06 single point, 2 runs (spin-polarised, cell with vacuum): 9.7 min (48 atoms, 12 k-points) and 13 min (72 atoms, 6 k-points) on 16 vCPUs (Intel Xeon).", "Together these used 45 vCPU-hours.", "These runs were for 3 cuts of its faces together."]}}